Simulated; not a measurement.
{"formula": "CeTiO3Br", "space_group": "C2/m", "property": "band gap", "method": {"name": "HSE06, without phonons or spin–orbit coupling", "program": "dft", "known_error": "We have no test on such magnets, and in our tests on 44 magnetic insulators of 3d metals HSE06 missed the measured gap by 0.7 eV on average."}, "notes": ["The least direct gap is taken within one spin.", "Coordinates of k are in the reciprocal axes of the conventional cell.", "The remaining notes are on the crystal's structure and ground state.", "r²SCAN+U can choose the wrong magnetic order, or give one to a crystal that really has none."], "caution": "The crystal's structure or ground state is in some doubt; see the notes after the results.", "structure": {"cell": {"a": 9.847, "b": 4.016, "c": 10.891, "beta": 105.89}, "sites": [["Ce", "4i", 0.2222, 0, 0.2224], ["Ti", "4i", 0.3766, 0, 0.5579], ["O", "4i", 0.1695, 0, 0.4452], ["O", "4i", 0.344, 0, 0.7193], ["O", "4i", 0.4263, 0, 0.3884], ["Br", "4i", 0.1091, 0, 0.8997]], "relaxed_in": "r²SCAN+U (U = 1 eV on Ce and 1.4 eV on Ti)", "starting_structure": "a calculated one, made by putting other elements into a structure from the Materials Project or the Crystallography Open Database and relaxing it with the learned potential PET-OMat"}, "values": {"band_gap_eV": 2.58, "gap_type": "indirect", "valence_top_at": "zone-boundary point k = (0.5, 0.5, −0.5)", "conduction_bottom_at": "zone-boundary point k = (1, 0, −0.5)", "least_direct_gap_eV": 2.62, "least_direct_gap_at": "zone-boundary point k = (1, 0, −0.5)", "sizes_of_the_largest_moments_within_atomic_spheres_μB": {"Ce": 0.92}}, "ground_state": {"method": "r²SCAN+U", "program": "dft", "energy_above_hull_meV_per_atom": 15, "band_gap_eV": 0.97, "magnetic_order": "ferromagnetic", "kind_of_order_is_decided_in_this_method": false}, "notes_on_the_results": {"notes": ["Both edges belong to the majority spin.", "The remaining notes are on the crystal's structure and ground state.", "The magnetic order is undecided, since the lowest states are too close to rank with confidence."]}, "run_times": {"this_property": ["HSE06 single point with band energies (12 atoms, 50 k-points, bands at 5 k-points, spin-polarised): 9.1 min on 16 vCPUs (Intel Xeon)."]}}